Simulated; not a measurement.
{"formula": "Rb2Cu3Br8", "space_group": "P-1", "property": "refractive index and optical absorption", "method": {"name": "r²SCAN+rVV10 by independent particles, moved to HSE06's gap, without excitons, local fields, phonons or spin–orbit coupling", "program": "dft", "known_error": "We have no test on magnets, and in our tests on 54 other crystals with direct gaps over 1.2 eV, it missed the refractive index measured below the gap by 3% on average."}, "notes": ["The onsets share the error of HSE06's gap. In our tests on 44 magnetic insulators of 3d metals, HSE06 missed the measured gap, mostly an edge of absorption, by 0.7 eV on average, and was usually too wide.", "The remaining notes are on the crystal's structure and ground state.", "Without a U, the gap in r²SCAN+rVV10 of a compound with moments on an open d shell can be several times too narrow.", "r²SCAN+rVV10 can choose the wrong magnetic order, or give one to a crystal that really has none."], "caution": "Some of these results are doubtful; see the notes after them.", "structure": {"cell": {"a": 7.145, "b": 7.967, "c": 8.09, "alpha": 67.79, "beta": 64.87, "gamma": 83.25}, "sites": [["Rb", "2i", 0.2017, 0.7224, 0.5342], ["Cu", "1a", 0, 0, 0], ["Cu", "2i", 0.4346, 0.739, 0.9687], ["Br", "2i", 0.06, 0.6898, 0.1733], ["Br", "2i", 0.2237, 0.1261, 0.1765], ["Br", "2i", 0.3289, 0.9956, 0.7348], ["Br", "2i", 0.4942, 0.4918, 0.2315]], "relaxed_in": "r²SCAN+rVV10", "starting_structure": "a calculated one from the Alexandria database"}, "values": {"refractive_index_at_long_wavelengths": 2.01, "electronic_permittivity": 4.07, "refractive_index_at_589_nm": 2.47, "refractive_index_at_589_nm_by_polarisation": {"at 28° from b": 2.15, "at 52° from c": 2.45, "at 43° from a": 2.83}, "birefringence_at_long_wavelengths": 0.298, "birefringence_at_589_nm": 0.677, "abbe_number": null, "onset_of_direct_absorption_at_1_per_μm_eV": 2.09, "onset_above_band_gap_eV": 0.13, "onset_of_direct_absorption_at_10_per_μm_eV": 2.37, "direct_absorption_at_589_nm_per_μm": 1.6, "efficiency_of_an_ideal_solar_cell_0.5_μm_thick_by_direct_absorption_percent": 19.2}, "ground_state": {"method": "r²SCAN+rVV10", "program": "dft", "energy_above_hull_meV_per_atom": 33, "magnetic_order": "antiferromagnetic"}, "notes_on_the_results": {"notes": ["Every transition is moved up by 1.31 eV, which makes the least direct gap 2.08 eV, as in HSE06. The band gap in HSE06 is 1.96 eV, and without phonons nothing is absorbed between the two.", "The transition across r²SCAN+rVV10's least direct gap is weak: its Kane energy 2|p|²/m is 0.02 eV, as a mean over polarisations. That is summed over the 2 transitions within about 0.03 eV of the lowest. No transition at that point up to 3.0 eV higher has a mean Kane energy of 1 eV.", "The polarisations' onsets lie close together: their spread, from where one reaches 1 per μm to where all do, is 0.05 eV.", "Up to 9 eV, the mean ε₂, smoothed by 0.1 eV, has peaks of 2.8 at 2.5 eV, 2.5 at 4.1 eV and 1.1 at 5.6 eV.", "Light of 589 nm lies above the direct gap, so the index there is the real part of a complex one, which we haven't tested and which can change fast with the wavelength. The mean index doesn't rise from 656 nm to 486, where it is 2.23 and 2.18, so it has no Abbe number.", "The mean indices, the absorption, its onsets and the efficiency are from n and k averaged over the three principal polarisations, whose permittivities are the eigenvalues of the complex tensor. The electronic permittivity is the mean of those eigenvalues in the static limit, and so needn't be the mean index squared. At 589 nm the three polarisations have indices of 2.16, 2.45 and 2.82, and coefficients 4πk/λ of 1.2, 0.59 and 2.9 per μm. Where the polarisations differ much, a real film or powder can be far from their mean, depending on its grains' size and orientation.", "Sunlight (AM1.5G) offers 15.5 mA/cm² above the band gap of 1.96 eV, of which a film 500 nm thick on a mirror, with no reflection at its front, absorbs 12.6 by direct transitions. With only the radiative loss of a perfect absorber with that gap, a film's efficiency would be 19.2%. That is as uncertain as the absorption near the edge.", "The shift exceeds the gap that it corrects, so the strength of the absorption near the edge is uncertain. Where that absorption is strong, the index is uncertain too, even at long wavelengths. In a magnet one shift for all transitions is crude, and those within an ion's own shell, which colour many such crystals, are missing.", "The remaining notes are on the crystal's structure and ground state.", "The crystal's relaxation began in space group C2/m with 13 atoms in the primitive cell, and didn't keep that symmetry."]}, "run_times": {"this_property": ["HSE06 single point with band energies (26 atoms, 12 k-points, bands at 8 k-points, spin-polarised): 6.4 min on 32 vCPUs (Intel Xeon).", "PBEsol+U single point (26 atoms, 4 k-points, spin-polarised): 14 s on 4 vCPUs (Intel Xeon).", "PBEsol+U single point (26 atoms, 4 k-points, spin-polarised): 9 s on 16 vCPUs (Intel Xeon).", "PBEsol+U search for the lowest filling of the orbitals (26 atoms, 4 k-points, spin-polarised, light settings): 3.1 min on 4 vCPUs (Intel Xeon).", "HSE06 single point with band energies (26 atoms, 12 k-points, bands at 8 k-points, spin-polarised): 24 min on 32 vCPUs (Intel Xeon).", "r²SCAN+rVV10 single point with independent-particle optics, 2 runs (26 atoms, 60 k-points, spin-polarised): 75 s (1 k-point for the optics, 41 empty bands) and 2.0 h (135 empty bands, k·p interpolation between the k-points) on 16 vCPUs (Intel Xeon).", "Together these used 49 vCPU-hours."]}}